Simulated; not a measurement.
{"formula": "VP4O12", "space_group": "Pbcn", "property": "Bader charges", "method": {"name": "r²SCAN+U (U = 1 eV on V), with Bader's analysis of the density", "program": "our DFT code", "known_error": "In our tests on over 100 crystals, our DFT code's and VASP's mean charges of an element differed by 0.01 e in the median, and by about 0.3 e at most, in perchlorates, where our DFT code's match a calculation with all the electrons."}, "notes": ["Sites are numbered by element in the order of the structure's list, and are given only where an element's atoms differ by 0.05 e or more.", "A Bader charge is not an oxidation state: in a salt it's usually smaller, and in an alloy it also counts how the atoms share the space.", "Our own script averages the atoms' charges, and gives any maximum of the density on a bond between two like atoms of a non-metal or metalloid to those atoms.", "The remaining notes are on the crystal's structure and ground state.", "r²SCAN+U can choose the wrong magnetic order, or give one to a crystal that really has none.", "A U can give moments to a compound with one d electron that really has none, as it does the metal SrVO₃, and VO₂, whose ions really pair."], "caution": "The crystal's structure or ground state is in some doubt; see the notes after the results.", "values": {"mean_charges_e": {"V": 2.36, "P": 3.87, "O": -1.49}, "charges_of_unlike_sites_e": {"P1": 3.85, "P2": 3.9, "O1": -1.46, "O2": -1.37, "O3": -1.47, "O4": -1.46, "O5": -1.59, "O6": -1.58}, "mean_basin_volumes_Å3": {"V": 6.8, "P": 2.9, "O": 16.8}}, "structure": {"cell": {"a": 13.002, "b": 7.985, "c": 8.977}, "sites": [["V", "4c", 0, 0.1593, 0.25], ["P", "8d", 0.1516, 0.3198, 0.0043], ["P", "8d", 0.1452, 0.047, 0.5202], ["O", "8d", 0.0666, 0.0251, 0.6414], ["O", "8d", 0.073, 0.3033, 0.1304], ["O", "8d", 0.13, 0.4236, 0.8757], ["O", "8d", 0.1134, 0.1569, 0.3929], ["O", "8d", 0.1787, 0.1299, 0.9587], ["O", "8d", 0.2449, 0.1251, 0.5919]], "relaxed_in": "r²SCAN+U (U = 1 eV on V)", "starting_structure": "a calculated one from the Materials Project"}, "ground_state": {"method": "r²SCAN+U", "program": "our DFT code", "energy_above_hull_meV_per_atom": 14, "magnetic_order": "ferromagnetic", "kind_of_order_is_decided_in_this_method": false}, "notes_on_the_results": {"notes": ["The basins leave out 6% of the cell, where the density is under 0.001 electrons per bohr³.", "The remaining notes are on the crystal's structure and ground state.", "The magnetic order is undecided, since the lowest states are too close to rank with confidence."]}, "run_times": {"this_property": ["Our DFT code, r²SCAN+U single point with Bader charges (68 atoms, 48 k-points, spin-polarised): 2.4 min on 16 vCPUs (AMD EPYC)."]}}